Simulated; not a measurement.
{"series": "on hydroxylated α-Al₂O₃(0001), with 15.3 bridging OH per nm²: AlMe₂(OiPr) monomer loses one Me after another, the first as it arrives from the gas", "what_changes": "the number of ligands already lost", "about": "These values are gathered from the members' own records, and the series may have further members that aren't given here. A pair of members is compared in the methods that have both. The methods disagree on it if two put it in opposite orders, each by more than any stated margin, and it's otherwise too close to tell if one is within that margin. Signs are counted likewise. A percentage is null where the mean size is within the margin. Agreement between methods doesn't show that they're right.", "quantities": [{"quantity": "the barrier from the lowest earlier minimum on the surface to the saddle, in eV", "methods_and_checks": ["Plane-wave PAW DFT on slabs in the DFT code, with no zero-point terms. A learned potential proposed the structures, r²SCAN+rVV10 converged them, and any other method is a single point on those. This sort of step missed our check against measurements. Against 4 measured apparent activation energies, of silanes with silica's OH and of water with Al–CH₃, with zero-point terms added, r²SCAN+rVV10 was off by 0.27 eV on average (31% of their mean size), and too low in 2. On the same structures the error was 0.26 eV (30%) in HSE06-D3(BJ), 0.28 eV (33%) in rev-vdW-DF2, 0.48 eV (56%) in RPBE. Of 5 differences over 0.3 eV between those cases, r²SCAN+rVV10 had the right sign in 3, and was off by 0.45 eV (55%) on average. One reference was measured in supercritical CO₂, and one is our slope through two measured rates. No barrier of a metal precursor, or on a nitride, was checked. As a rough test of energies, one molecule's ligand exchanges in r²SCAN+rVV10 released this share of a whole cycle's measured heat, which includes the film's condensation: 72% for Al₂O₃. RPBE has no dispersion term, so can put a state that dispersion binds, as it does a large adsorbed molecule, far too high. The methods' agreement is therefore also counted without it."], "members": [{"member": "0", "r²SCAN+rVV10": 0.76, "HSE06-D3(BJ)": 0.83, "rev-vdW-DF2": 0.73, "RPBE": 0.84, "ωB97M-V": 0.92}, {"member": "1", "r²SCAN+rVV10": 0.99, "HSE06-D3(BJ)": 1.05, "rev-vdW-DF2": 0.99, "RPBE": 1.02, "ωB97M-V": 1.15}], "agreement": {"margin": 0.03, "all methods but RPBE": {"on_each_member's_sign": {"agree": 2, "disagree": 0}, "on_each_pair's_order": {"agree": 1, "disagree": 0}}, "all methods": {"on_each_member's_sign": {"agree": 2, "disagree": 0}, "on_each_pair's_order": {"agree": 1, "disagree": 0}}, "HSE06-D3(BJ) against r²SCAN+rVV10": {"on_each_member's_sign": {"agree": 2, "disagree": 0}, "on_each_pair's_order": {"agree": 1, "disagree": 0}, "mean_difference": 0.065, "mean_absolute_difference_as_percent_of_the_mean_size": 7.4, "mean_absolute_difference_in_changes_between_members_as_percent_of_their_mean_size": 4.3}, "rev-vdW-DF2 against r²SCAN+rVV10": {"on_each_member's_sign": {"agree": 2, "disagree": 0}, "on_each_pair's_order": {"agree": 1, "disagree": 0}, "mean_difference": -0.015, "mean_absolute_difference_as_percent_of_the_mean_size": 1.7, "mean_absolute_difference_in_changes_between_members_as_percent_of_their_mean_size": 13.0}, "ωB97M-V against r²SCAN+rVV10": {"on_each_member's_sign": {"agree": 2, "disagree": 0}, "on_each_pair's_order": {"agree": 1, "disagree": 0}, "mean_difference": 0.16, "mean_absolute_difference_as_percent_of_the_mean_size": 18.3, "mean_absolute_difference_in_changes_between_members_as_percent_of_their_mean_size": 0.0}, "RPBE against r²SCAN+rVV10": {"on_each_member's_sign": {"agree": 2, "disagree": 0}, "on_each_pair's_order": {"agree": 1, "disagree": 0}, "mean_difference": 0.055, "mean_absolute_difference_as_percent_of_the_mean_size": 6.3, "mean_absolute_difference_in_changes_between_members_as_percent_of_their_mean_size": 21.7}}}, {"quantity": "the largest rise on the whole way from the reactants to the products, any desorption included, in eV", "methods_and_checks": ["Plane-wave PAW DFT on slabs in the DFT code, with no zero-point terms. A learned potential proposed the structures, r²SCAN+rVV10 converged them, and any other method is a single point on those. This sort of step missed our check against measurements. Against 4 measured apparent activation energies, of silanes with silica's OH and of water with Al–CH₃, with zero-point terms added, r²SCAN+rVV10 was off by 0.27 eV on average (31% of their mean size), and too low in 2. On the same structures the error was 0.26 eV (30%) in HSE06-D3(BJ), 0.28 eV (33%) in rev-vdW-DF2, 0.48 eV (56%) in RPBE. Of 5 differences over 0.3 eV between those cases, r²SCAN+rVV10 had the right sign in 3, and was off by 0.45 eV (55%) on average. One reference was measured in supercritical CO₂, and one is our slope through two measured rates. No barrier of a metal precursor, or on a nitride, was checked. As a rough test of energies, one molecule's ligand exchanges in r²SCAN+rVV10 released this share of a whole cycle's measured heat, which includes the film's condensation: 72% for Al₂O₃. RPBE has no dispersion term, so can put a state that dispersion binds, as it does a large adsorbed molecule, far too high. The methods' agreement is therefore also counted without it."], "members": [{"member": "0", "r²SCAN+rVV10": 0.76, "HSE06-D3(BJ)": 0.83, "rev-vdW-DF2": 0.73, "RPBE": 0.84, "ωB97M-V": 0.92}, {"member": "1", "r²SCAN+rVV10": 0.99, "HSE06-D3(BJ)": 1.05, "rev-vdW-DF2": 0.99, "RPBE": 1.02, "ωB97M-V": 1.15}], "agreement": {"margin": 0.03, "all methods but RPBE": {"on_each_member's_sign": {"agree": 2, "disagree": 0}, "on_each_pair's_order": {"agree": 1, "disagree": 0}}, "all methods": {"on_each_member's_sign": {"agree": 2, "disagree": 0}, "on_each_pair's_order": {"agree": 1, "disagree": 0}}, "HSE06-D3(BJ) against r²SCAN+rVV10": {"on_each_member's_sign": {"agree": 2, "disagree": 0}, "on_each_pair's_order": {"agree": 1, "disagree": 0}, "mean_difference": 0.065, "mean_absolute_difference_as_percent_of_the_mean_size": 7.4, "mean_absolute_difference_in_changes_between_members_as_percent_of_their_mean_size": 4.3}, "rev-vdW-DF2 against r²SCAN+rVV10": {"on_each_member's_sign": {"agree": 2, "disagree": 0}, "on_each_pair's_order": {"agree": 1, "disagree": 0}, "mean_difference": -0.015, "mean_absolute_difference_as_percent_of_the_mean_size": 1.7, "mean_absolute_difference_in_changes_between_members_as_percent_of_their_mean_size": 13.0}, "ωB97M-V against r²SCAN+rVV10": {"on_each_member's_sign": {"agree": 2, "disagree": 0}, "on_each_pair's_order": {"agree": 1, "disagree": 0}, "mean_difference": 0.16, "mean_absolute_difference_as_percent_of_the_mean_size": 18.3, "mean_absolute_difference_in_changes_between_members_as_percent_of_their_mean_size": 0.0}, "RPBE against r²SCAN+rVV10": {"on_each_member's_sign": {"agree": 2, "disagree": 0}, "on_each_pair's_order": {"agree": 1, "disagree": 0}, "mean_difference": 0.055, "mean_absolute_difference_as_percent_of_the_mean_size": 6.3, "mean_absolute_difference_in_changes_between_members_as_percent_of_their_mean_size": 21.7}}}, {"quantity": "the reaction energy, in eV", "methods_and_checks": ["Plane-wave PAW DFT on slabs in the DFT code, with no zero-point terms. A learned potential proposed the structures, r²SCAN+rVV10 converged them, and any other method is a single point on those. This sort of step missed our check against measurements. Against 4 measured apparent activation energies, of silanes with silica's OH and of water with Al–CH₃, with zero-point terms added, r²SCAN+rVV10 was off by 0.27 eV on average (31% of their mean size), and too low in 2. On the same structures the error was 0.26 eV (30%) in HSE06-D3(BJ), 0.28 eV (33%) in rev-vdW-DF2, 0.48 eV (56%) in RPBE. Of 5 differences over 0.3 eV between those cases, r²SCAN+rVV10 had the right sign in 3, and was off by 0.45 eV (55%) on average. One reference was measured in supercritical CO₂, and one is our slope through two measured rates. No barrier of a metal precursor, or on a nitride, was checked. As a rough test of energies, one molecule's ligand exchanges in r²SCAN+rVV10 released this share of a whole cycle's measured heat, which includes the film's condensation: 72% for Al₂O₃. RPBE has no dispersion term, so can put a state that dispersion binds, as it does a large adsorbed molecule, far too high. The methods' agreement is therefore also counted without it."], "members": [{"member": "0", "r²SCAN+rVV10": -3.12, "HSE06-D3(BJ)": -3.17, "rev-vdW-DF2": -2.87, "RPBE": -1.79, "ωB97M-V": -3.11}, {"member": "1", "r²SCAN+rVV10": -1.33, "HSE06-D3(BJ)": -1.3, "rev-vdW-DF2": -1.28, "RPBE": -1.59, "ωB97M-V": -1.32}], "agreement": {"margin": 0.03, "all methods but RPBE": {"on_each_member's_sign": {"agree": 2, "disagree": 0}, "on_each_pair's_order": {"agree": 1, "disagree": 0}}, "all methods": {"on_each_member's_sign": {"agree": 2, "disagree": 0}, "on_each_pair's_order": {"agree": 1, "disagree": 0}}, "HSE06-D3(BJ) against r²SCAN+rVV10": {"on_each_member's_sign": {"agree": 2, "disagree": 0}, "on_each_pair's_order": {"agree": 1, "disagree": 0}, "mean_difference": -0.01, "mean_absolute_difference_as_percent_of_the_mean_size": 1.8, "mean_absolute_difference_in_changes_between_members_as_percent_of_their_mean_size": 4.5}, "rev-vdW-DF2 against r²SCAN+rVV10": {"on_each_member's_sign": {"agree": 2, "disagree": 0}, "on_each_pair's_order": {"agree": 1, "disagree": 0}, "mean_difference": 0.15, "mean_absolute_difference_as_percent_of_the_mean_size": 6.7, "mean_absolute_difference_in_changes_between_members_as_percent_of_their_mean_size": 11.2}, "ωB97M-V against r²SCAN+rVV10": {"on_each_member's_sign": {"agree": 2, "disagree": 0}, "on_each_pair's_order": {"agree": 1, "disagree": 0}, "mean_difference": 0.01, "mean_absolute_difference_as_percent_of_the_mean_size": 0.4, "mean_absolute_difference_in_changes_between_members_as_percent_of_their_mean_size": 0.0}, "RPBE against r²SCAN+rVV10": {"on_each_member's_sign": {"agree": 2, "disagree": 0}, "on_each_pair's_order": {"agree": 1, "disagree": 0}, "mean_difference": 0.535, "mean_absolute_difference_as_percent_of_the_mean_size": 35.7, "mean_absolute_difference_in_changes_between_members_as_percent_of_their_mean_size": 88.8}}}]}